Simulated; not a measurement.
{"formula": "BaTiTeO6", "space_group": "P312", "property": "spin–orbit splittings at the band edges", "method": {"name": "r²SCAN with spin–orbit coupling", "program": "dft", "known_error": "In our tests on 11 semiconductors with no atom heavier than tellurium, r²SCAN's split-off energies were typically 5% under the measured ones (in Carrier and Wei, arXiv:cond-mat/0403409), while its gaps are usually too narrow, and its spin splittings have had only one test against measurement (Sakano et al., arXiv:1205.3005)."}, "notes": ["The bands, and so the gap, were made self-consistent with spin–orbit coupling, with no atom moved.", "Coordinates of k are in the reciprocal axes of the conventional cell.", "The remaining notes are on the crystal's structure and ground state.", "The gap in r²SCAN is typically 20 to 30% too narrow, by our tests."], "values": {"r²SCAN_gap_without_the_coupling_eV": 2.96, "r²SCAN_gap_with_the_coupling_eV": 2.95, "valence_top_at": "near k = (0.02, 0, 0)", "conduction_bottom_at": "Γ", "valence_spin_splitting_meV": 5, "valence_spin_splitting_coefficient_α_eV_Å": 0.09, "conduction_spin_splitting_meV": 0, "conduction_spin_splitting_coefficient_α_eV_Å": "under 0.05"}, "structure": {"cell": {"a": 5.233, "c": 5.748}, "sites": [["Ba", "1a", 0, 0, 0], ["Ti", "1d", "1/3", "2/3", 0.5], ["Te", "1f", "2/3", "1/3", 0.5], ["O", "6l", 0.3937, 0.0057, 0.6904]], "relaxed_in": "r²SCAN", "starting_structure": "a calculated one, made by putting other elements into a structure from the Materials Project or the Crystallography Open Database and relaxing it with the learned potential PET-OMat"}, "ground_state": {"method": "r²SCAN", "program": "dft", "energy_above_hull_meV_per_atom": 0, "magnetic_order": "none"}, "notes_on_the_results": {"notes": ["Without the coupling, neither edge is a threefold level that lies clear of the other bands, so no split-off energy is given.", "Spins at the valence edge: the band's two branches lie 5.3 meV apart. The edge lies 0.029 Å⁻¹ from Γ, where time reversal makes them meet, and 1.4 meV higher than the band there. Near Γ they part by 2αk, with a linear coefficient α of 0.09 eV Å across [0 0 1] and next to nothing along it. The spins point towards the point or away from it, in a radial pattern. Their component along any one axis makes up at most 50% of their squared length, with each direction of k weighted by its splitting squared. Rashba's pattern makes up 0% of the spins' squared length, with the same weights.", "Spins at the conduction edge: the band's two branches lie within 1 meV of each other. Near Γ they have no splitting that is linear in k, or one with a coefficient under 0.05 eV Å."]}, "run_times": {"this_property": ["r²SCAN+SOC single point with band energies (9 atoms, 81 k-points, with a search for the band edges over many further k-points): 22 s on 16 vCPUs (AMD EPYC)."]}}